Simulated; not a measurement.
{"formula": "Ti4MnPd15", "space_group": "P4/mmm", "property": "magnetic ground state among collinear orders", "method": {"name": "r²SCAN", "program": "dft", "known_error": "On metals of V to Ni other than oxides and halides in our tests, it told rightly whether a magnet has a net moment or is an antiferromagnet in 82 of 96, made strong magnets' net moments 14% too large on average, and gave moments to 13 of 22 that have no magnetic order. Its competing phases and elements may have used any of our builds. Put on one zero, their energies agreed within 0.13 meV per atom in nine of ten, but about one magnetic run in fifty ended in another state."}, "notes": ["The moments are spins alone, and a site's is that within a sphere whose radius is about 0.4 of its atom's shortest bond.", "A label such as Pd1 counts that element's sites, in the structure's order.", "The polarisation is averaged over about 0.1 eV.", "Moments that are too large can reverse the polarisation's sign, as they do in iron.", "In our tests r²SCAN made most magnetic metals' net moments too large, a few by over half. A weak moment can be several times too large, and even a large one may not be real."], "caution": "Some of these results are doubtful; see the notes after them.", "structure": {"cell": {"a": 3.895, "c": 19.51}, "sites": [["Ti", "2g", 0, 0, 0.196], ["Ti", "2g", 0, 0, 0.3992], ["Mn", "1a", 0, 0, 0], ["Pd", "1c", 0.5, 0.5, 0], ["Pd", "2e", 0, 0.5, 0.5], ["Pd", "2h", 0.5, 0.5, 0.2025], ["Pd", "2h", 0.5, 0.5, 0.4008], ["Pd", "4i", 0, 0.5, 0.1033], ["Pd", "4i", 0, 0.5, 0.3018]], "relaxed_in": "r²SCAN", "starting_structure": "a calculated one from the Alexandria database"}, "values": {"magnetic_order": "ferromagnetic", "kind_of_order_is_decided_in_this_method": false, "net_moment_μB_per_formula_unit": 4.49, "magnetisation_T": 0.18, "site_moments_μB": {"Mn": 4.24, "Pd1": 0.08, "Pd5": 0.05}, "spin_polarisation_at_fermi_level_percent": 13, "list_of_orders": [{"order": "spins opposed in none of the Mn–Mn pairs at 3.89 Å and all at 19.53 Å", "energy_meV_per_magnetic_atom": -0.1}, {"order": "parallel spins", "energy_meV_per_magnetic_atom": 0}, {"order": "spins opposed in 1/4 of the Mn–Mn pairs at 3.89 Å and none at 19.53 Å", "energy_meV_per_magnetic_atom": 35}, {"order": "spins opposed in half of the Mn–Mn pairs at 3.89 Å and none at 19.53 Å", "energy_meV_per_magnetic_atom": 36}, {"order": "spins opposed in all of the Mn–Mn pairs at 3.89 Å and none at 19.53 Å", "energy_meV_per_magnetic_atom": 52}]}, "ground_state": {"method": "r²SCAN", "program": "dft", "energy_above_hull_meV_per_atom": 0}, "notes_on_the_results": {"notes": ["By their coarse meshes of k-points, the list's energies can be several meV off.", "The magnetic order is undecided, since the lowest states are too close to rank with confidence. One of them has opposed spins and no net moment, and the values are for another.", "This is the lowest state found from seven collinear starts. The list's distances and energies, per Mn, are from rougher runs with fewer k-points, on the structure relaxed from parallel spins. With the full k-points, and relaxed only where that promised a gain, the best other state lies 0.3 meV per Mn higher. The list leaves out further states, from +46 up."]}}